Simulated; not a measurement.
{"formula": "FeTe2", "space_group": "Pnnm", "property": "refractive index and optical absorption", "method": {"name": "r²SCAN by independent particles, moved to HSE06's gap, without excitons, local fields, phonons or spin–orbit coupling", "program": "dft", "known_error": "In our tests on 54 crystals with direct gaps over 1.2 eV, it missed the refractive index measured below the gap by 3% on average, while Abbe numbers were about a quarter too high, and absorption near the edge was often only half the measured."}, "notes": ["If p, d or f levels of Te form a band edge, spin–orbit coupling mixes them, which can brighten a weak or forbidden transition, though not one that parity forbids, and can shrink the spread between polarisations.", "The onsets share the error of HSE06's gap. In our tests on eight compounds of Cr, Fe, Co or Ni without moments, HSE06's gap was always wider than the measured one, by 0.5 to 2.3 eV, about as much as it lay above plain r²SCAN's.", "Coordinates of k are in the reciprocal axes of the conventional cell."], "caution": "Some of these results are doubtful; see the notes after them.", "structure": {"cell": {"a": 5.246, "b": 6.246, "c": 3.88}, "sites": [["Fe", "2a", 0, 0, 0], ["Te", "4g", 0.2242, 0.363, 0]], "relaxed_in": "r²SCAN", "starting_structure": "a calculated one from the Materials Project"}, "values": {"refractive_index_at_long_wavelengths": 4.11, "electronic_permittivity": 16.9, "refractive_index_at_589_nm": 5.07, "refractive_index_at_589_nm_by_polarisation": {"along a": 5.01, "along b": 5.42, "along c": 4.75}, "birefringence_at_long_wavelengths": 0.528, "birefringence_at_589_nm": 0.674, "abbe_number": null, "onset_of_direct_absorption_at_1_per_μm_eV": 1.74, "onset_above_band_gap_eV": 0.65, "onset_of_direct_absorption_at_10_per_μm_eV": 1.82, "direct_absorption_at_589_nm_per_μm": 25, "efficiency_of_an_ideal_solar_cell_0.5_μm_thick_by_direct_absorption_percent": 17.5}, "ground_state": {"method": "r²SCAN", "program": "dft", "energy_above_hull_meV_per_atom": 25, "magnetic_order": "none"}, "notes_on_the_results": {"notes": ["Every transition is moved up by 0.57 eV, which makes the least direct gap 1.47 eV, as in HSE06. The band gap in HSE06 is 1.09 eV, and without phonons nothing is absorbed between the two.", "The transition across r²SCAN's least direct gap, at a point near k = (0.2, 0, 0), is forbidden or nearly so: its Kane energy 2|p|²/m is under 0.01 eV. The first transition at that point whose mean Kane energy is 1 eV or more lies 1.46 eV higher.", "Some polarisation reaches 1 per μm at 1.62 eV, and at 1.77 eV all of them do, a spread of 0.15 eV. By axis, it is first reached at 1.77 eV along a, 1.77 eV along b and 1.62 eV along c.", "Up to 8 eV, the mean ε₂, smoothed, has peaks of 24 at 2.9 eV and 23 at 4.3 eV.", "Light of 589 nm lies above the direct gap, so the index there is the real part of a complex one, which we haven't tested and which can change fast with the wavelength. The mean index doesn't rise from 656 nm to 486, where it is 5.52 and 4.90, so it has no Abbe number.", "Sunlight (AM1.5G) offers 44.4 mA/cm² above the band gap of 1.09 eV, of which a film 500 nm thick on a mirror, with no reflection at its front, absorbs 24.2. With only the radiative loss of a perfect absorber with that gap, a film's efficiency would be 17.5%. That counts only direct absorption. With so indirect a gap a real film also absorbs with a phonon's help, as silicon does, and could be far more efficient.", "If this gap lies between the filled and the empty d levels of Fe, HSE06 may overstate it, since in pyrite it sets such levels over 1 eV farther apart than GW does (Zhang and Jiang, 2021, Front. Chem. 9, 747972). The onsets would then be too high, and the index too low.", "The remaining notes are on the crystal's structure and ground state.", "In r²SCAN, a gap as narrow as this crystal's is often half the real one, or less."]}, "run_times": {"this_property": ["HSE06 single point with band energies (6 atoms, 175 k-points, bands at 8 k-points): 76 s on 16 vCPUs (AMD EPYC).", "r²SCAN single point with independent-particle optics, 2 runs (6 atoms, 240 k-points): 9 s (1 k-point for the optics, 20 empty bands) and 3.2 min (35 empty bands) on 4 vCPUs (AMD EPYC).", "Together these used 34 vCPU-minutes."]}}